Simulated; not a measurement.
{"formula": "NaTlTcBr6", "space_group": "P-31c", "property": "relaxed structure and formation energy", "method": {"name": "r²SCAN+rVV10", "program": "our DFT code"}, "notes": ["A learned potential took the relaxation's first steps, and DFT finished it. No distortion of lower symmetry was looked for, except any that an order of spins or orbitals brings, so the crystal may be unstable against one.", "The values with spin–orbit coupling rest on a further run, with no atom moved and the spins started along c. All the others leave it out. In our tests on six compounds, our DFT code and VASP differed by 0.01 eV per atom on average in the coupling's effect on the formation energy.", "The hull is built from a list of measured and predicted phases of these elements, in the same method. Most of those were relaxed by a learned potential and then loosely by DFT, which in a few left the potential's cell as it was.", "In our tests the cohesive energies of 22 transition metals missed by 0.4 eV per atom on average, and a compound carries its elements' errors in proportion.", "Without spin–orbit coupling, which lowers free atoms of Tl, Pb, Bi and Po, the cohesive energy is too high.", "The density takes Tc's mass number as 98.", "The formation energy is relative to bcc Na, hcp Tl, hcp Tc and solid Br₂.", "Our list of phases has no other structure of this formula, so none was compared.", "Technetium has no stable isotope, so this crystal is radioactive.", "Its gap is called direct or indirect in the zone of the magnetic cell, which is twice as large as the crystal's primitive cell and folds its bands.", "Without a U, the gap in r²SCAN+rVV10 of a compound with moments on an open d shell can be several times too narrow.", "r²SCAN+rVV10 can choose the wrong magnetic order, or give one to a crystal that really has none."], "values": {"formation_energy_eV_per_atom": -0.913, "energy_above_hull_meV_per_atom": 51, "cohesive_energy_eV_per_atom": 3.03, "band_gap_eV": 1.33, "gap_is_direct": true, "least_direct_gap_eV": 1.33, "density_g_per_cm3": 4.59, "volume_Å3_per_atom": 32.35, "magnetic_order": "antiferromagnetic", "kind_of_order_is_decided_in_this_method": true, "net_moment_μB_per_formula_unit": 0.0, "formation_energy_with_spin_orbit_eV_per_atom": -0.892, "band_gap_with_spin_orbit_eV": 1.28, "dimensions_of_bonding": 3, "is_polar": false, "nearest_neighbours_Å": {"Tc–Br": 2.52, "Na–Br": 2.91, "Tl–Br": 3.21}, "neighbours": {"Na": "6 Br at 2.91 Å [NaBr₆ octahedron, angles 74 to 97°]", "Tl": "6 Br at 3.21 Å [TlBr₆ octahedron]", "Tc": "6 Br at 2.52 Å [TcBr₆ octahedron, angles 88 to 94°]", "Br": "1 Tc at 2.52 Å, 1 Na at 2.91 Å and 1 Tl at 3.21 Å"}, "lowest_mixture_of_other_formulas": [{"formula": "Tl2TcBr6", "space_group": "Fm-3m", "share_of_atoms": 0.5, "formation_energy_eV_per_atom": -0.815, "structure_is_from": "OQMD"}, {"formula": "TcBr4", "space_group": "Pbca", "share_of_atoms": 0.278, "formation_energy_eV_per_atom": -0.566, "structure_is_from": "the Materials Project"}, {"formula": "NaBr", "space_group": "Fm-3m", "share_of_atoms": 0.222, "formation_energy_eV_per_atom": -1.8, "structure_is_from": "the Materials Project"}], "energy_above_that_mixture_meV_per_atom": 51}, "structure": {"cell": {"a": 7.195, "c": 12.987}, "sites": [["Na", "2c", "1/3", "2/3", 0.25], ["Tl", "2b", 0, 0, 0], ["Tc", "2d", "2/3", "1/3", 0.25], ["Br", "12i", 0.041, 0.391, 0.6363]], "relaxed_in": "r²SCAN+rVV10", "before_relaxation": {"source": "a calculated one from the Alexandria database", "space_group": "P-31c", "cell": {"a": 7.346, "c": 13.556}, "sites": [["Na", "2c", "1/3", "2/3", 0.25], ["Tl", "2b", 0, 0, 0], ["Tc", "2d", "2/3", "1/3", 0.25], ["Br", "12i", 0.0454, 0.3935, 0.6405]]}}, "notes_on_the_results": {"notes": ["Through its 6 Br, Na shares edges with 3 Tc, and corners with 6 Tl. Through its 6 Br, Tl shares corners with 6 Na and 6 Tc. Through its 6 Br, Tc shares edges with 3 Na, and corners with 6 Tl."], "on_the_method": {"known_error": "On compounds with a large volume per atom in our tests, it missed measured formation enthalpies by 0.06 eV per atom and volumes by 1.7% on average. Its competing phases and elements may have used any of our builds. Put on one zero, their energies agreed within 0.13 meV per atom in nine of ten, but about one magnetic run in fifty ended in another state."}}, "run_times": {"relaxation_and_ground_state": ["The learned potential PET-MAD, first guess at the structure, which DFT may not use (18 atoms): 11 s on 4 vCPUs (AMD EPYC).", "Our DFT code, r²SCAN+rVV10 single point, 7 runs (spin-polarised): from 5 s (18 atoms, 32 k-points, light settings) to 23 s (36 atoms, 16 k-points, light settings) on 16 vCPUs, summing to 80 s.", "Our DFT code, r²SCAN+rVV10 single point (18 atoms, 32 k-points, light settings): 15 s on 4 vCPUs (Intel Xeon).", "Our DFT code, r²SCAN+rVV10 relaxation, 4 runs (spin-polarised): from 14 s (18 atoms, 75 k-points, 2 steps) to 85 s (36 atoms, 54 k-points, 4 steps) on 16 vCPUs (Intel Xeon), summing to 2.5 min.", "Our DFT code, r²SCAN+rVV10 single point with band energies, 3 runs (36 atoms, spin-polarised): from 17 s (6 k-points, bands at 13 k-points) to 2.9 min (54 k-points, bands at 57 k-points) on 16 vCPUs (Intel Xeon), summing to 5.4 min.", "Our DFT code, r²SCAN+rVV10+SOC single point with band energies (36 atoms, 6 k-points, bands at 13 k-points): 92 s on 16 vCPUs (Intel Xeon).", "Together these used 2.9 vCPU-hours."]}}